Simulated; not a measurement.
{"subject": "Diffusion of Nb along the coincidence interface of Rh(111) with β-Si3N4(0001)", "series": ["Solutes and the host's own atoms diffusing along the coincidence interface of Rh(111) with β-Si3N4(0001), in which the moving element changes", "Diffusion of Nb along interfaces of Rh (fcc), in which the liner or cap changes"], "method": "Plane-wave PAW r²SCAN, at a cutoff of 510 eV, with no spin–orbit coupling, zero-point energy, tunnelling or entropy. The periodic cell has 293 sites and one defect, 13.4 Å from its images. Its size is fixed, as are the atoms at its second interface, 10.7 Å away through the Rh and 12.0 Å on the other side. The perfect crystal's cell has 108 sites, and meshes that are about as dense. A learned potential proposed the defect's forms and the hops between them, some of several atoms at once, from 4.4 Å into the Rh, where heights are negative, to 1.0 Å beyond the interface. The guest wasn't tried on the sites of the Si3N4 or inside that, where it may lie lower. An optimiser of ours then relaxed on r²SCAN's forces the forms that might be lowest, and the forms and saddles of the lowest routes, aiming at 0.03 eV/Å, on 2 k-points and with a Gaussian smearing of 0.25 eV. Those runs had no spin. It passed by those of the host's hops that the potential, corrected by the case's DFT results, put about 0.3 eV or more under their route's top. For some lesser hop it found only a path that stays under the route's top, and no saddle. Hops in which atoms pass from site to site in a ring round the cell were left out. Each relaxed hop was traced from end to end, in steps that move no atom by more than about 1 Å, so a short one may have no points but its ends and its top. No frequencies were calculated. Each energy is a single point on 19 k-points, with a search for lower electronic states, extrapolated from a smearing of 0.15 eV. There the program solves a few k-points and interpolates to the rest, and the search's trials take a coarser mesh. The other methods are such single points on r²SCAN's deciding structures, on 19 k-points, scaled to their own volume of Rh: PBEsol (480 eV, lengths × 0.9943) and RPBE (480 eV, lengths × 1.0142). Lengths, charges and moments are r²SCAN's. A route is a chain of hops that carries Nb on without end, at least partly along the named direction, and its migration barrier is its highest point over that defect's lowest form. A guest and its vacancy or extra atom travel together, within about half the cell's width, so routes on which they part are left out. Each activation energy counts from the lowest state in its own cell, so where the interface binds the mover it can have a higher one than the crystal and still carry more. An activation energy adds the cost of forming that defect from the lowest state of Nb in the same cell, with the host's atoms taken from or given to the perfect crystal.", "known_errors": "In random cases without a gap, a second search, twice as hard and on another potential, changed the easiest direction's value by 0.03 eV on average (2% of the mean value), and by over 0.1 eV in 4 of 32, and the other direction's by 0.02 eV on average (1% of the mean value), and by over 0.1 eV in 3 of 32. In tests, mostly of metals' grain boundaries, a new search in a cell of about twice the area changed the easiest direction's value by 0.15 eV on average (8% of the mean value), and by over 0.1 eV in 7 of 12, and the other direction's by 0.13 eV on average (6% of the mean value), and by over 0.1 eV in 3 of 11. One ordered boundary or interface at 0 K isn't a real one, which is more disordered and has many routes.", "lab_check": "This sort missed its lab check, of activation energies along wires' interfaces. Differences between liners or caps were off by 0.39 eV, or 128% of their measured size. Real liners and caps are often amorphous, and ours are crystals.", "clean_interface": {"method": "r²SCAN", "surface_cells_of_wire_and_partner": [25, 3], "angle_between_their_shortest_lattice_vectors_deg": 30.0, "wire_strain_percent": 0, "partner_principal_strains_percent": [2.0, 2.0], "wire_thickness_A": 10.7, "partner_thickness_A": 12.0, "wire_atoms_in_a_full_layer": 25, "wire_atoms_added_at_the_interface": 0, "wires_outer_layers": [{"atoms": 25, "spacing_from_the_partners_first_layer_A": 1.95}], "pairs_across_the_interface": {"Rh-N": {"shortest_A": 2.08, "within_2.56_A": {"pairs_per_nm2": 11.5, "mean_A": 2.2}}, "Rh-Si": {"shortest_A": 2.26, "within_3.04_A": {"pairs_per_nm2": 19.2, "mean_A": 2.67}}}, "work_of_separation_J_m2": 2.5, "work_of_parting_one_layer_within_the_wire_J_m2": 3.88, "found_by": "learned potentials' searches over translations and the number of the wire's atoms, with the lowest forms relaxed in r²SCAN. The orientation and termination were chosen, and the interface was kept sharp."}, "in_the_perfect_crystal": [{"defect": "Nb on a site", "searched": {"PET-MAD": {"starts": 5, "forms": 1}, "r²SCAN": {"forms": 1}}, "forms": [{"form": "A", "Nb": {"neighbours_A": {"Rh": [2.69, 2.69, 2.69, 2.69, 2.69, 2.69, 2.69, 2.69, 2.69, 2.69, 2.69, 2.69]}, "next_atom_beyond_those_A": 3.8, "Voronoi_volume_A3": 13.8, "from_the_nearest_Rh_site_A": 0.0, "Bader_charge_e": 1.52}, "over_the_lowest_form_eV": {"r²SCAN": 0.0}}], "lowest_form_over_the_lowest_state_of_Nb_here_eV": {"r²SCAN": 0.0, "PBEsol": 0.0, "RPBE": 0.0}}, {"defect": "Nb in place of Rh, with one Rh vacancy", "searched": {"PET-MAD": {"starts": 20, "forms": 7, "paths": 22}, "r²SCAN": {"forms": 5, "paths": 2, "further_tops_looked_at": 4}}, "forms": [{"form": "A", "Nb": {"neighbours_A": {"Rh": [2.67, 2.67, 2.67, 2.67, 2.69, 2.69, 2.7, 2.71, 2.71, 2.71, 2.71, 2.75]}, "next_atom_beyond_those_A": 3.76, "Voronoi_volume_A3": 13.8, "from_the_nearest_Rh_site_A": 0.05, "Bader_charge_e": 1.52}, "emptiest_Rh_site_before_it_was_emptied": {"neighbours_A": {"Rh": [2.69, 2.69, 2.69, 2.69, 2.69, 2.69, 2.69, 2.69, 2.69, 2.69, 2.69, 2.69]}, "next_atom_beyond_those_A": 3.8, "Voronoi_volume_A3": 13.7}, "nearest_atom_to_that_site_now_A": 2.62, "Nb_to_that_A": 5.32, "over_the_lowest_form_eV": {"r²SCAN": 0.0}}, {"form": "B", "Nb": {"neighbours_A": {"Rh": [2.69, 2.69, 2.69, 2.69, 2.69, 2.69, 2.69, 2.69, 2.69, 2.69, 2.69, 2.69]}, "next_atom_beyond_those_A": 3.79, "Voronoi_volume_A3": 13.8, "from_the_nearest_Rh_site_A": 0.0, "Bader_charge_e": 1.52}, "emptiest_Rh_site_before_it_was_emptied": {"neighbours_A": {"Rh": [2.69, 2.69, 2.69, 2.69, 2.69, 2.69, 2.69, 2.69, 2.69, 2.69, 2.69, 2.69]}, "next_atom_beyond_those_A": 3.8, "Voronoi_volume_A3": 13.7}, "nearest_atom_to_that_site_now_A": 2.62, "Nb_to_that_A": 7.11, "over_the_lowest_form_eV": {"r²SCAN": 0.07}}, {"form": "C", "Nb": {"neighbours_A": {"Rh": [2.63, 2.63, 2.63, 2.63, 2.69, 2.69, 2.74, 2.74, 2.74, 2.74, 2.76]}, "next_atom_beyond_those_A": 3.69, "Voronoi_volume_A3": 14.9, "from_the_nearest_Rh_site_A": 0.1, "Bader_charge_e": 1.51}, "emptiest_Rh_site_before_it_was_emptied": {"neighbours_A": {"Rh": [2.69, 2.69, 2.69, 2.69, 2.69, 2.69, 2.69, 2.69, 2.69, 2.69, 2.69, 2.69]}, "next_atom_beyond_those_A": 3.8, "Voronoi_volume_A3": 13.7}, "nearest_atom_to_that_site_now_A": 2.59, "Nb_to_that_A": 2.59, "over_the_lowest_form_eV": {"r²SCAN": 0.13}}, {"form": "D", "Nb": {"neighbours_A": {"Rh": [2.68, 2.68, 2.68, 2.68, 2.69, 2.69, 2.69, 2.69, 2.69, 2.69, 2.71, 2.71]}, "next_atom_beyond_those_A": 3.79, "Voronoi_volume_A3": 13.8, "from_the_nearest_Rh_site_A": 0.0, "Bader_charge_e": 1.51}, "emptiest_Rh_site_before_it_was_emptied": {"neighbours_A": {"Rh": [2.69, 2.69, 2.69, 2.69, 2.69, 2.69, 2.69, 2.69, 2.69, 2.69, 2.69, 2.69]}, "next_atom_beyond_those_A": 3.8, "Voronoi_volume_A3": 13.7}, "nearest_atom_to_that_site_now_A": 2.64, "Nb_to_that_A": 4.65, "over_the_lowest_form_eV": {"r²SCAN": 0.18}}], "lowest_form_over_the_lowest_state_of_Nb_here_eV": {"r²SCAN": 1.7, "PBEsol": 1.94, "RPBE": 1.6}, "main_hops": [{"hop": 1, "between_forms": ["C", "C"], "atoms_that_move_A": [["Nb", 2.48]], "Nb_at_the_top": {"neighbours_A": {"Rh": [2.44, 2.45, 2.45, 2.45]}, "next_atom_beyond_those_A": 2.93, "Voronoi_volume_A3": 17.2, "Bader_charge_e": 1.52}, "top_over_its_two_ends_eV": {"r²SCAN": [1.54, 1.54]}, "top_over_the_lowest_form_eV": {"r²SCAN": 1.66}}, {"hop": 2, "between_forms": ["C", "D"], "atoms_that_move_A": [["Rh", 2.61]], "Rh_at_the_top": {"neighbours_A": {"Rh": [2.46, 2.46, 2.47, 2.47, 2.88, 2.89, 2.91, 2.93]}, "next_atom_beyond_those_A": 3.46, "Voronoi_volume_A3": 17.2, "Bader_charge_e": 0.05}, "top_over_its_two_ends_eV": {"r²SCAN": [1.85, 1.8]}, "top_over_the_lowest_form_eV": {"r²SCAN": 1.98}}], "lowest_route_in_any_direction": {"hops_in_a_repeat": 7, "repeat_A": 2.69, "highest_hop": 2, "migration_barrier_eV": {"r²SCAN": 1.98, "PBEsol": 2.09, "RPBE": 1.83}}}, {"defect": "Nb as an interstitial, or on a site beside an interstitial Rh atom", "not_calculated": "The learned potential put this defect's forms, and any routes that it found, over 1 eV above another's."}], "at_the_interface": [{"defect": "Nb on a site", "searched": {"PET-MAD": {"starts": 34, "forms": 18}, "r²SCAN": {"forms": 2}}, "forms": [{"form": "A", "Nb": {"height_A": -0.81, "neighbours_A": {"N": [2.04]}, "next_atom_beyond_those_A": 2.63, "Voronoi_volume_A3": 14.4, "from_the_nearest_Rh_site_A": 0.1, "Bader_charge_e": 1.68}, "over_the_lowest_form_eV": {"r²SCAN": 0.0}}], "lowest_form_over_the_lowest_state_of_Nb_here_eV": {"r²SCAN": 0.0, "PBEsol": 0.0, "RPBE": 0.0}}, {"defect": "Nb in place of Rh, with one Rh vacancy", "searched": {"PET-MAD": {"starts": 292, "forms": 293, "paths": 373}, "r²SCAN": {"forms": 21, "paths": 15, "further_tops_looked_at": 9}}, "forms": [{"form": "A", "Nb": {"height_A": -0.84, "neighbours_A": {"N": [2.02]}, "next_atom_beyond_those_A": 2.6, "Voronoi_volume_A3": 13.8, "from_the_nearest_Rh_site_A": 0.12, "Bader_charge_e": 1.7}, "emptiest_Rh_site_before_it_was_emptied": {"height_A": -1.06, "neighbours_A": {"N": [2.18], "Si": [2.34]}, "next_atom_beyond_those_A": 2.64, "Voronoi_volume_A3": 13.1}, "nearest_atom_to_that_site_now_A": 2.07, "Nb_to_that_A": 4.35, "over_the_lowest_form_eV": {"r²SCAN": 0.0}}, {"form": "B", "Nb": {"height_A": -0.82, "neighbours_A": {"N": [2.04]}, "next_atom_beyond_those_A": 2.56, "Voronoi_volume_A3": 15.9, "from_the_nearest_Rh_site_A": 0.11, "Bader_charge_e": 1.66}, "emptiest_Rh_site_before_it_was_emptied": {"height_A": -0.9, "neighbours_A": {"N": [2.08]}, "next_atom_beyond_those_A": 2.64, "Voronoi_volume_A3": 14.3}, "nearest_atom_to_that_site_now_A": 2.23, "Nb_to_that_A": 2.65, "over_the_lowest_form_eV": {"r²SCAN": 1.18}}, {"form": "C", "Nb": {"height_A": -0.84, "neighbours_A": {"N": [2.07]}, "next_atom_beyond_those_A": 2.6, "Voronoi_volume_A3": 15.0, "from_the_nearest_Rh_site_A": 0.09, "Bader_charge_e": 1.64}, "emptiest_Rh_site_before_it_was_emptied": {"height_A": -1.17, "neighbours_A": {"Si": [2.26], "Rh": [2.57, 2.58, 2.63, 2.64, 2.65, 2.67, 2.67, 2.68, 2.88]}, "next_atom_beyond_those_A": 3.03, "Voronoi_volume_A3": 13.5}, "nearest_atom_to_that_site_now_A": 2.09, "Nb_to_that_A": 4.55, "over_the_lowest_form_eV": {"r²SCAN": 1.23}}, {"form": "D", "Nb": {"height_A": -0.87, "neighbours_A": {"N": [2.06]}, "next_atom_beyond_those_A": 2.6, "Voronoi_volume_A3": 16.1, "from_the_nearest_Rh_site_A": 0.08, "Bader_charge_e": 1.65}, "emptiest_Rh_site_before_it_was_emptied": {"height_A": -0.9, "neighbours_A": {"N": [2.08]}, "next_atom_beyond_those_A": 2.64, "Voronoi_volume_A3": 14.3}, "nearest_atom_to_that_site_now_A": 2.2, "Nb_to_that_A": 2.61, "over_the_lowest_form_eV": {"r²SCAN": 1.24}}, {"form": "E", "Nb": {"height_A": -0.01, "neighbours_A": {"N": [2.14, 2.22, 2.37], "Rh": [2.35, 2.49]}, "next_atom_beyond_those_A": 2.81, "Voronoi_volume_A3": 15.5, "from_the_nearest_Rh_site_A": 1.52, "Bader_charge_e": 1.88}, "emptiest_Rh_site_before_it_was_emptied": {"height_A": -0.9, "neighbours_A": {"N": [2.08]}, "next_atom_beyond_those_A": 2.64, "Voronoi_volume_A3": 14.3}, "nearest_atom_to_that_site_now_A": 1.7, "Nb_to_that_A": 1.7, "over_the_lowest_form_eV": {"r²SCAN": 1.58}}], "lowest_form_over_the_lowest_state_of_Nb_here_eV": {"r²SCAN": 0.7, "PBEsol": 0.76, "RPBE": 0.73}, "main_hops": [{"hop": 1, "between_forms": ["E", "D"], "atoms_that_move_A": [["Nb", 1.63]], "Nb_at_the_top": {"height_A": -0.28, "neighbours_A": {"N": [2.1, 2.5], "Rh": [2.38, 2.5]}, "next_atom_beyond_those_A": 2.88, "Voronoi_volume_A3": 16.6, "Bader_charge_e": 1.76}, "top_over_its_two_ends_eV": {"r²SCAN": [0.42, 0.75]}, "top_over_the_lowest_form_eV": {"r²SCAN": 2.0}}, {"hop": 2, "between_forms": ["one that isn't listed", "one that isn't listed"], "atoms_that_move_A": [["Rh", 2.65]], "Rh_at_the_top": {"height_A": -1.17, "neighbours_A": {"Nb": [2.34], "Si": [2.41], "Rh": [2.44, 2.53, 2.7, 2.73]}, "next_atom_beyond_those_A": 3.19, "Voronoi_volume_A3": 17.9, "Bader_charge_e": -0.38}, "top_over_the_lowest_form_eV": {"r²SCAN": 2.17}}, {"hop": 3, "between_forms": ["B", "C"], "atoms_that_move_A": [["Rh", 2.06]], "Rh_at_the_top": {"height_A": -0.91, "neighbours_A": {"Si": [2.26], "Rh": [2.48, 2.58, 2.58, 2.84], "N": [2.79]}, "next_atom_beyond_those_A": 3.0, "Voronoi_volume_A3": 17.0, "Bader_charge_e": -0.41}, "top_over_its_two_ends_eV": {"r²SCAN": [1.08, 1.03]}, "top_over_the_lowest_form_eV": {"r²SCAN": 2.26}}], "lowest_route_along_[-101]": {"hops_in_a_repeat": 39, "repeat_A": {"[-101]": 6.72, "[1-21]": 11.64}, "highest_hop": 3, "migration_barrier_eV": {"r²SCAN": 2.26, "PBEsol": 2.35, "RPBE": 2.02}}, "lowest_route_along_[1-21]": {"hops_in_a_repeat": 39, "repeat_A": {"[-101]": 6.72, "[1-21]": 11.64}, "highest_hop": 3, "migration_barrier_eV": {"r²SCAN": 2.26, "PBEsol": 2.35, "RPBE": 2.02}}}, {"defect": "Nb as an interstitial, or on a site beside an interstitial Rh atom", "searched": {"PET-MAD": {"starts": 267, "forms": 103, "paths": 1135}, "r²SCAN": {"forms": 15, "paths": 8, "further_tops_looked_at": 16}}, "forms": [{"form": "A", "Nb": {"height_A": 1.03, "neighbours_A": {"N": [2.0, 2.23, 2.26, 2.54], "Rh": [2.32]}, "next_atom_beyond_those_A": 2.79, "Voronoi_volume_A3": 13.4, "from_the_nearest_Rh_site_A": 2.04, "Bader_charge_e": 1.95}, "host_atoms_well_off_their_sites": 1, "over_the_lowest_form_eV": {"r²SCAN": 0.0}}, {"form": "B", "Nb": {"height_A": -0.89, "neighbours_A": {"N": [2.51, 3.11], "Rh": [2.6, 2.62, 2.69, 2.7, 2.7, 2.72, 2.77, 2.77, 2.91], "Si": [3.07]}, "next_atom_beyond_those_A": 3.44, "Voronoi_volume_A3": 15.1, "from_the_nearest_Rh_site_A": 0.27, "Bader_charge_e": 1.53}, "Rh_atom_farthest_off_a_site": {"height_A": 1.22, "neighbours_A": {"N": [2.08, 2.26, 2.41], "Si": [2.35, 2.7], "Rh": [2.51, 2.7]}, "next_atom_beyond_those_A": 2.84, "Voronoi_volume_A3": 14.3, "from_the_nearest_Rh_site_A": 2.24}, "Nb_to_that_A": 3.78, "host_atoms_well_off_their_sites": 1, "over_the_lowest_form_eV": {"r²SCAN": 1.18}}, {"form": "C", "Nb": {"height_A": -1.22, "neighbours_A": {"Rh": [2.32, 2.46, 2.48, 2.51, 2.54, 2.59], "Si": [2.8], "N": [2.97]}, "next_atom_beyond_those_A": 2.99, "Voronoi_volume_A3": 14.0, "from_the_nearest_Rh_site_A": 0.85, "Bader_charge_e": 1.49}, "Rh_atom_farthest_off_a_site": {"height_A": 0.2, "neighbours_A": {"N": [2.11, 2.19], "Nb": [2.32], "Rh": [2.4, 2.61], "Si": [2.65]}, "next_atom_beyond_those_A": 2.69, "Voronoi_volume_A3": 13.2, "from_the_nearest_Rh_site_A": 1.59}, "Nb_to_that_A": 2.32, "host_atoms_well_off_their_sites": 2, "over_the_lowest_form_eV": {"r²SCAN": 1.89}}], "lowest_form_over_the_lowest_state_of_Nb_here_eV": {"r²SCAN": 0.82, "PBEsol": 0.7, "RPBE": 0.88}, "main_hops": [{"hop": 1, "between_forms": ["C", "B"], "atoms_that_move_A": [["Rh", 3.99], ["Rh", 1.38], ["Nb", 1.09]], "Nb_at_the_top": {"height_A": -1.66, "neighbours_A": {"Rh": [2.24, 2.34, 2.4, 2.49, 2.53, 2.7, 2.75, 2.85]}, "next_atom_beyond_those_A": 2.95, "Voronoi_volume_A3": 13.1, "Bader_charge_e": 1.4}, "top_over_its_two_ends_eV": {"r²SCAN": [1.55, 2.27]}, "top_over_the_lowest_form_eV": {"r²SCAN": 3.45}}], "lowest_route_along_[-101]": {"hops_in_a_repeat": 22, "repeat_A": {"[-101]": 6.72, "[1-21]": 11.64}, "highest_hop": 1, "migration_barrier_eV": {"r²SCAN": 3.45, "PBEsol": 3.87, "RPBE": 3.13}}, "lowest_route_along_[1-21]": {"hops_in_a_repeat": 22, "repeat_A": {"[-101]": 6.72, "[1-21]": 11.64}, "highest_hop": 1, "migration_barrier_eV": {"r²SCAN": 3.45, "PBEsol": 3.87, "RPBE": 3.13}}}], "result": {"in the perfect crystal": {"carried_in_r²SCAN_by": "Nb in place of Rh, with one Rh vacancy", "activation_energy_eV": {"r²SCAN": 3.68, "PBEsol": 4.03, "RPBE": 3.43}}, "along [-101]": {"carried_in_r²SCAN_by": "Nb in place of Rh, with one Rh vacancy", "activation_energy_eV": {"r²SCAN": 2.96, "PBEsol": 3.11, "RPBE": 2.74}}, "along [1-21]": {"carried_in_r²SCAN_by": "Nb in place of Rh, with one Rh vacancy", "activation_energy_eV": {"r²SCAN": 2.96, "PBEsol": 3.11, "RPBE": 2.74}}, "segregation_energy_eV_negative_if_bound": {"r²SCAN": -0.54, "PBEsol": -0.52, "RPBE": -0.53}, "easiest_top_over_the_lowest_state_in_the_perfect_crystal_eV": {"r²SCAN": 2.42, "PBEsol": 2.59, "RPBE": 2.22}, "easiest_direction_less_the_perfect_crystal_eV": {"r²SCAN": -0.71, "PBEsol": -0.92, "RPBE": -0.68}, "agreement": "The methods agree on the sign. In r²SCAN, PBEsol and RPBE the activation energy is lower along the interface. They span 0.24 eV, or 26% of the largest.", "with_the_segregation_energy_counted": {"about": "That difference plus the segregation energy is the change in the activation energy of the flux of Nb, while it's dilute and in equilibrium with the perfect crystal. A strongly bound one soon fills its sites, and then gains less.", "easiest_direction_less_the_perfect_crystal_eV": {"r²SCAN": -1.26, "PBEsol": -1.44, "RPBE": -1.21}, "agreement": "The methods agree on the sign. In r²SCAN, PBEsol and RPBE that flux has a lower activation energy along the interface. They span 0.23 eV, or 16% of the largest."}, "log10_rates": {"about": "The common logarithm of (kT/h) exp(−E/kT), per second, with that activation energy as E. The prefactor is assumed, and entropies and correlation are left out, so it may be off by a few powers of ten.", "at_100_C": {"easiest direction": {"r²SCAN": -27.1, "PBEsol": -29.1, "RPBE": -24.1, "spread": 5.0}, "perfect crystal": {"r²SCAN": -36.8, "PBEsol": -41.5, "RPBE": -33.4, "spread": 8.1}}, "at_400_C": {"easiest direction": {"r²SCAN": -9.0, "PBEsol": -10.1, "RPBE": -7.4, "spread": 2.7}, "perfect crystal": {"r²SCAN": -14.4, "PBEsol": -17.0, "RPBE": -12.5, "spread": 4.5}}}}, "structures": {"of": "Nb in place of Rh, with one Rh vacancy, at the interface, relaxed in r²SCAN", "cell_A": [[13.4368, 0.0, 0.0], [-6.7184, 11.6366, 0.0], [0.0, 0.0, 22.7301]], "interface_at_z_A": 11.37, "symbols": "Si Si Si N N N N Si Si Si N N N N Si Si Si N N N N Si Si Si N N N N Si Si Si N N N N Si Si Si N N N N Rh Rh Rh Rh Rh Rh Rh Rh Rh Rh Rh Rh Rh Rh Rh Rh Rh Rh Rh Rh Rh Rh Rh Rh Rh Si Si Si N N N N Si Si Si N N N N Si Si Si N N N N Si Si Si N N N N Si Si Si N N N N Si Si Si N N N N Si Si Si N N N N Si Si Si N N N N Si Si Si N N N N Si Si Si N N N N Si Si Si N N N N Si Si Si N N N N Si Si Si N N N N Si Si Si N N N N Si Si Si N N N N Si Si Si N N N N Si Si Si N N N N Si Si Si N N N N Rh Rh Rh Rh Rh Rh Rh Rh Rh Rh Rh Rh Rh Rh Rh Rh Rh Rh Rh Rh Rh Rh Rh Rh Rh Rh Rh Rh Rh Rh Rh Rh Rh Rh Rh Rh Rh Rh Rh Rh Rh Rh Rh Rh Rh Rh Rh Rh Rh Rh Rh Rh Rh Rh Rh Rh Rh Rh Rh Rh Rh Rh Rh Rh Rh Rh Rh Rh Rh Rh Rh Rh Rh Rh Rh Rh Rh Rh Rh Rh Rh Rh Rh Rh Rh Rh Rh Rh Rh Rh Rh Rh Rh Rh Rh Rh Rh Rh Nb", "lowest_form_A": [[5.54, 6.32, 21.01], [5.15, 9.35, 21.0], [2.75, 7.55, 20.96], [4.5, 7.74, 21.07], [11.21, 1.06, 20.9], [6.91, 1.42, 20.9], [2.03, 9.16, 20.9], [-1.2, 10.26, 21.0], [5.16, 1.6, 20.96], [-4.02, 11.43, 21.01], [-2.27, 11.63, 21.07], [4.49, 4.95, 20.89], [0.19, 5.29, 20.89], [2.04, 1.4, 20.89], [-1.2, 2.49, 20.96], [-1.53, 5.52, 21.01], [9.48, 3.67, 21.0], [-2.23, 3.91, 21.07], [-2.25, 8.87, 20.9], [6.88, 9.14, 20.9], [8.8, 5.27, 20.9], [7.87, 1.4, 22.33], [1.57, 10.0, 22.33], [10.71, 0.25, 22.33], [8.96, 0.0, 22.29], [2.17, 6.68, 22.28], [6.59, 6.1, 22.42], [4.6, 10.22, 22.42], [1.18, 5.32, 22.3], [1.52, 2.25, 22.3], [4.01, 4.08, 22.3], [2.24, 3.88, 22.2], [-4.73, 10.64, 22.42], [-0.17, 10.3, 22.42], [4.7, 2.54, 22.28], [7.78, 9.15, 22.37], [8.34, 6.04, 22.37], [-2.68, 8.09, 22.37], [-4.48, 7.76, 22.28], [9.01, 2.75, 22.42], [-0.16, 2.42, 22.28], [-1.86, 6.54, 22.42], [-5.71, 11.63, 1.37], [-0.47, 2.35, 1.54], [-1.8, 4.59, 1.66], [-3.11, 6.84, 1.65], [-4.36, 9.4, 1.65], [3.65, 0.03, 1.66], [2.27, 2.32, 1.72], [0.87, 4.64, 1.72], [-0.51, 6.89, 1.37], [-1.77, 9.26, 1.48], [-0.43, 11.61, 1.4], [4.92, 2.31, 1.54], [3.58, 4.69, 1.72], [2.26, 6.99, 1.54], [0.9, 9.22, 1.62], [8.96, 0.0, 1.68], [7.53, 2.38, 1.62], [6.22, 4.76, 1.37], [4.87, 7.02, 1.66], [3.6, 9.34, 1.4], [11.73, 0.05, 1.62], [10.27, 2.33, 1.4], [8.9, 4.66, 1.48], [7.47, 7.04, 1.65], [6.3, 9.36, 1.48], [5.64, 6.33, 12.3], [5.36, 9.46, 12.34], [2.92, 7.52, 12.44], [4.66, 7.82, 12.4], [11.35, 1.14, 12.38], [6.83, 1.3, 12.36], [2.22, 9.07, 12.41], [-1.04, 10.13, 12.31], [5.12, 1.53, 12.35], [-3.99, 11.34, 12.33], [-2.2, 11.48, 12.38], [4.49, 5.02, 12.26], [0.27, 5.52, 12.4], [2.12, 1.36, 12.3], [-0.96, 2.41, 12.32], [-1.47, 5.51, 12.3], [9.56, 3.5, 12.13], [11.37, 3.84, 12.18], [-2.06, 8.71, 12.24], [7.04, 9.16, 12.33], [8.79, 5.12, 12.16], [7.97, 1.39, 13.64], [1.64, 10.01, 13.7], [10.77, 0.22, 13.68], [9.03, -0.01, 13.61], [2.37, 6.67, 13.84], [6.6, 6.27, 13.74], [4.81, 10.27, 13.76], [1.28, 5.32, 13.75], [1.65, 2.28, 13.71], [4.02, 4.09, 13.67], [2.29, 3.89, 13.61], [-4.42, 10.54, 13.8], [-0.11, 10.14, 13.76], [4.7, 2.47, 13.75], [8.03, 9.1, 13.72], [8.34, 6.06, 13.62], [-2.65, 7.88, 13.67], [-4.39, 7.68, 13.61], [9.03, 2.8, 13.67], [-0.08, 2.48, 13.8], [-2.0, 6.28, 13.76], [5.59, 6.32, 15.17], [5.27, 9.37, 15.18], [2.82, 7.58, 15.23], [4.57, 7.75, 15.16], [11.26, 1.03, 15.16], [7.0, 1.44, 15.13], [2.09, 9.17, 15.19], [-1.14, 10.19, 15.17], [5.26, 1.61, 15.17], [-3.92, 11.43, 15.2], [4.55, -0.01, 15.15], [4.55, 4.89, 15.14], [0.28, 5.32, 15.19], [2.09, 1.4, 15.17], [-1.14, 2.44, 15.18], [-1.47, 5.45, 15.19], [9.51, 3.65, 15.12], [11.26, 3.85, 15.13], [-2.17, 8.75, 15.13], [7.02, 9.15, 15.17], [8.78, 5.26, 15.12], [7.97, 1.42, 16.58], [1.58, 10.03, 16.61], [10.75, 0.18, 16.59], [9.0, -0.0, 16.59], [2.28, 6.72, 16.65], [6.55, 6.3, 16.62], [4.77, 10.22, 16.62], [1.25, 5.3, 16.63], [1.58, 2.26, 16.6], [4.04, 4.06, 16.58], [2.29, 3.87, 16.59], [-4.44, 10.59, 16.64], [-0.18, 10.18, 16.63], [4.76, 2.46, 16.6], [7.97, 9.15, 16.61], [8.3, 6.12, 16.57], [-2.68, 7.93, 16.59], [-4.43, 7.74, 16.58], [9.0, 2.84, 16.6], [-0.17, 2.43, 16.63], [-1.97, 6.32, 16.62], [5.56, 6.33, 18.07], [5.22, 9.36, 18.07], [2.77, 7.57, 18.08], [4.52, 7.75, 18.09], [11.24, 1.02, 18.04], [6.98, 1.44, 18.03], [2.03, 9.17, 18.06], [-1.17, 10.21, 18.07], [5.22, 1.6, 18.05], [-3.96, 11.44, 18.09], [4.51, -0.01, 18.08], [4.53, 4.9, 18.03], [0.25, 5.32, 18.05], [2.03, 1.4, 18.05], [-1.17, 2.45, 18.06], [-1.51, 5.48, 18.08], [9.48, 3.68, 18.06], [-2.21, 3.87, 18.08], [-2.19, 8.78, 18.04], [6.97, 9.18, 18.05], [8.76, 5.28, 18.04], [7.94, 1.43, 19.48], [1.54, 10.03, 19.48], [10.72, 0.18, 19.48], [8.97, 0.0, 19.51], [2.25, 6.72, 19.5], [6.52, 6.31, 19.53], [4.72, 10.21, 19.52], [1.22, 5.3, 19.49], [1.54, 2.27, 19.48], [4.01, 4.06, 19.47], [2.26, 3.88, 19.49], [-4.49, 10.59, 19.54], [-0.21, 10.22, 19.53], [4.73, 2.46, 19.48], [7.92, 9.16, 19.5], [8.27, 6.14, 19.48], [-2.72, 7.96, 19.48], [-4.46, 7.75, 19.51], [8.98, 2.84, 19.52], [-0.21, 2.45, 19.5], [-1.99, 6.35, 19.52], [-4.5, 10.88, 3.79], [0.86, 1.53, 3.76], [-0.5, 3.85, 3.82], [-1.81, 6.2, 3.8], [-3.13, 8.52, 3.75], [-1.8, 10.87, 3.81], [3.61, 1.56, 3.83], [2.21, 3.88, 3.88], [0.85, 6.22, 3.78], [-0.47, 8.53, 3.81], [0.86, 10.86, 3.8], [6.26, 1.54, 3.69], [4.92, 3.88, 3.78], [3.53, 6.25, 3.82], [2.22, 8.56, 3.7], [3.56, 10.88, 3.82], [8.93, 1.57, 3.8], [7.57, 3.9, 3.81], [6.23, 6.2, 3.8], [4.88, 8.56, 3.79], [6.25, 10.87, 3.81], [11.59, 1.56, 3.69], [10.27, 3.87, 3.81], [8.9, 6.19, 3.74], [7.58, 8.58, 3.75], [-3.18, 10.09, 5.97], [2.18, 0.8, 5.95], [0.83, 3.1, 5.99], [-0.49, 5.44, 5.98], [-1.84, 7.77, 5.94], [-0.5, 10.09, 6.01], [4.91, 0.8, 6.0], [3.54, 3.09, 6.02], [2.19, 5.44, 6.03], [0.85, 7.77, 6.01], [2.17, 10.08, 5.96], [7.58, 0.8, 5.96], [6.23, 3.1, 5.99], [4.87, 5.42, 5.97], [3.52, 7.78, 5.97], [4.88, 10.08, 5.99], [10.26, 0.78, 5.98], [8.92, 3.13, 5.99], [7.55, 5.44, 5.98], [6.22, 7.78, 5.95], [-5.87, 10.1, 5.97], [12.92, 0.78, 5.97], [11.58, 3.09, 5.99], [10.24, 5.45, 5.96], [-4.53, 7.78, 5.88], [-1.88, 9.35, 8.18], [3.49, 0.04, 8.1], [2.15, 2.34, 8.17], [0.76, 4.66, 8.27], [-0.49, 7.0, 8.16], [0.78, 9.34, 8.25], [6.22, 0.06, 8.17], [4.86, 2.36, 8.28], [3.5, 4.65, 8.19], [2.18, 6.97, 8.25], [3.48, 9.29, 8.16], [8.89, 0.02, 8.17], [7.61, 2.39, 8.19], [6.21, 4.63, 8.16], [4.86, 6.96, 8.1], [6.2, 9.28, 8.18], [4.86, 11.58, 8.17], [10.25, 2.35, 8.22], [8.93, 4.69, 8.19], [7.61, 7.04, 8.12], [-4.53, 9.3, 8.15], [0.81, 0.03, 8.13], [-0.52, 2.29, 8.2], [-1.89, 4.67, 8.12], [-3.22, 7.03, 8.12], [-0.62, 8.52, 10.5], [-1.93, 11.07, 10.28], [3.46, 1.71, 10.56], [2.1, 3.85, 10.32], [2.02, 8.57, 10.42], [0.74, 10.89, 10.42], [6.35, 1.7, 10.36], [4.88, 3.98, 10.47], [3.31, 6.11, 10.58], [4.74, 8.4, 10.31], [3.45, 10.82, 10.33], [8.98, 1.74, 10.41], [7.66, 4.02, 10.5], [6.3, 6.24, 10.15], [7.54, 8.55, 10.45], [6.15, 10.79, 10.39], [11.52, 1.35, 10.33], [8.93, 6.27, 10.43], [-3.22, 8.61, 10.47], [-4.6, 10.87, 10.19], [0.79, 1.54, 10.64], [-0.78, 3.83, 10.31], [-1.94, 6.25, 10.19], [0.71, 6.16, 10.53]], "top_of_the_easiest_route_A": [[5.54, 6.32, 21.01], [5.15, 9.35, 21.0], [2.75, 7.55, 20.96], [4.5, 7.74, 21.07], [11.21, 1.06, 20.9], [6.91, 1.42, 20.9], [2.03, 9.16, 20.9], [-1.2, 10.26, 21.0], [5.16, 1.6, 20.96], [-4.02, 11.43, 21.01], [-2.27, 11.63, 21.07], [4.49, 4.95, 20.89], [0.19, 5.29, 20.89], [2.04, 1.4, 20.89], [-1.2, 2.49, 20.96], [-1.53, 5.52, 21.01], [9.48, 3.67, 21.0], [-2.23, 3.91, 21.07], [-2.25, 8.87, 20.9], [6.88, 9.14, 20.9], [8.8, 5.27, 20.9], [7.87, 1.4, 22.33], [1.57, 10.0, 22.33], [10.71, 0.25, 22.33], [8.96, 0.0, 22.29], [2.17, 6.68, 22.28], [6.59, 6.1, 22.42], [4.6, 10.22, 22.42], [1.18, 5.32, 22.3], [1.52, 2.25, 22.3], [4.01, 4.08, 22.3], [2.24, 3.88, 22.2], [-4.73, 10.64, 22.42], [-0.17, 10.3, 22.42], [4.7, 2.54, 22.28], [7.78, 9.15, 22.37], [8.34, 6.04, 22.37], [-2.68, 8.09, 22.37], [-4.48, 7.76, 22.28], [9.01, 2.75, 22.42], [-0.16, 2.42, 22.28], [-1.86, 6.54, 22.42], [-5.71, 11.63, 1.37], [-0.47, 2.35, 1.54], [-1.8, 4.59, 1.66], [-3.11, 6.84, 1.65], [-4.36, 9.4, 1.65], [3.65, 0.03, 1.66], [2.27, 2.32, 1.72], [0.87, 4.64, 1.72], [-0.51, 6.89, 1.37], [-1.77, 9.26, 1.48], [-0.43, 11.61, 1.4], [4.92, 2.31, 1.54], [3.58, 4.69, 1.72], [2.26, 6.99, 1.54], [0.9, 9.22, 1.62], [8.96, 0.0, 1.68], [7.53, 2.38, 1.62], [6.22, 4.76, 1.37], [4.87, 7.02, 1.66], [3.6, 9.34, 1.4], [11.73, 0.05, 1.62], [10.27, 2.33, 1.4], [8.9, 4.66, 1.48], [7.47, 7.04, 1.65], [6.3, 9.36, 1.48], [5.62, 6.36, 12.31], [5.3, 9.48, 12.33], [2.85, 7.51, 12.37], [4.6, 7.83, 12.4], [11.28, 1.17, 12.39], [6.78, 1.36, 12.39], [2.15, 9.06, 12.39], [-1.12, 10.1, 12.31], [5.08, 1.54, 12.38], [-4.03, 11.35, 12.32], [-2.24, 11.49, 12.39], [4.5, 5.01, 12.27], [0.12, 5.3, 12.22], [2.09, 1.36, 12.29], [-1.15, 2.54, 12.37], [-1.6, 5.54, 12.28], [9.35, 3.67, 12.36], [11.12, 3.9, 12.39], [-2.14, 8.7, 12.26], [7.0, 9.14, 12.35], [8.69, 5.25, 12.24], [7.89, 1.37, 13.68], [1.58, 10.0, 13.68], [10.71, 0.22, 13.68], [8.97, -0.01, 13.62], [2.25, 6.65, 13.76], [6.54, 6.32, 13.78], [4.76, 10.28, 13.76], [1.18, 5.27, 13.64], [1.58, 2.28, 13.68], [3.97, 4.09, 13.66], [2.24, 3.88, 13.56], [-4.49, 10.56, 13.79], [-0.16, 10.15, 13.75], [4.63, 2.47, 13.77], [7.97, 9.13, 13.77], [8.26, 6.12, 13.67], [-2.71, 7.9, 13.69], [-4.45, 7.72, 13.64], [8.9, 2.8, 13.77], [-0.15, 2.5, 13.78], [-2.01, 6.33, 13.77], [5.52, 6.33, 15.18], [5.2, 9.36, 15.18], [2.73, 7.56, 15.18], [4.48, 7.75, 15.15], [11.21, 1.03, 15.17], [6.94, 1.41, 15.17], [2.03, 9.17, 15.17], [-1.18, 10.2, 15.17], [5.2, 1.61, 15.19], [-3.97, 11.44, 15.2], [4.49, -0.01, 15.15], [4.49, 4.9, 15.14], [0.23, 5.3, 15.13], [2.02, 1.41, 15.15], [-1.19, 2.44, 15.19], [-1.52, 5.46, 15.18], [9.45, 3.67, 15.19], [11.2, 3.86, 15.16], [-2.22, 8.78, 15.15], [6.95, 9.16, 15.19], [8.74, 5.28, 15.15], [7.92, 1.41, 16.6], [1.54, 10.02, 16.6], [10.71, 0.18, 16.6], [8.96, -0.01, 16.59], [2.23, 6.72, 16.62], [6.5, 6.31, 16.63], [4.72, 10.22, 16.62], [1.2, 5.29, 16.58], [1.54, 2.26, 16.6], [3.99, 4.07, 16.59], [2.24, 3.87, 16.57], [-4.49, 10.6, 16.64], [-0.22, 10.19, 16.62], [4.72, 2.46, 16.62], [7.93, 9.17, 16.63], [8.26, 6.14, 16.59], [-2.72, 7.94, 16.6], [-4.47, 7.75, 16.6], [8.95, 2.84, 16.63], [-0.21, 2.44, 16.62], [-2.0, 6.33, 16.62], [5.53, 6.33, 18.08], [5.19, 9.36, 18.08], [2.73, 7.56, 18.06], [4.49, 7.75, 18.08], [11.22, 1.02, 18.05], [6.94, 1.43, 18.05], [2.0, 9.17, 18.05], [-1.2, 10.22, 18.07], [5.19, 1.61, 18.06], [-3.99, 11.44, 18.09], [4.48, -0.0, 18.09], [4.5, 4.9, 18.04], [0.22, 5.32, 18.03], [2.01, 1.41, 18.04], [-1.2, 2.46, 18.06], [-1.53, 5.49, 18.08], [9.45, 3.68, 18.08], [-2.24, 3.88, 18.09], [-2.22, 8.78, 18.04], [6.94, 9.19, 18.06], [8.73, 5.29, 18.05], [7.93, 1.42, 19.48], [1.52, 10.03, 19.48], [10.71, 0.18, 19.48], [8.96, -0.0, 19.51], [2.24, 6.73, 19.49], [6.51, 6.32, 19.53], [4.7, 10.21, 19.52], [1.2, 5.3, 19.47], [1.52, 2.27, 19.48], [3.99, 4.07, 19.47], [2.24, 3.88, 19.49], [-4.5, 10.6, 19.54], [-0.22, 10.22, 19.52], [4.71, 2.46, 19.49], [7.91, 9.17, 19.5], [8.26, 6.14, 19.49], [-2.73, 7.96, 19.49], [-4.48, 7.76, 19.51], [8.96, 2.84, 19.53], [-0.22, 2.45, 19.5], [-2.0, 6.36, 19.53], [-4.48, 10.88, 3.78], [0.88, 1.54, 3.76], [-0.47, 3.84, 3.84], [-1.78, 6.2, 3.8], [-3.1, 8.52, 3.74], [-1.77, 10.87, 3.8], [3.63, 1.56, 3.82], [2.23, 3.88, 3.88], [0.88, 6.22, 3.77], [-0.45, 8.52, 3.82], [0.88, 10.86, 3.8], [6.28, 1.54, 3.69], [4.94, 3.88, 3.76], [3.56, 6.24, 3.83], [2.24, 8.55, 3.7], [3.58, 10.86, 3.79], [8.95, 1.58, 3.8], [7.6, 3.89, 3.81], [6.25, 6.2, 3.79], [4.91, 8.54, 3.79], [6.28, 10.87, 3.8], [11.61, 1.56, 3.69], [10.3, 3.87, 3.81], [8.93, 6.19, 3.75], [7.61, 8.57, 3.75], [-3.12, 10.1, 5.94], [2.22, 0.8, 5.95], [0.86, 3.11, 6.02], [-0.45, 5.44, 5.98], [-1.78, 7.76, 5.97], [-0.46, 10.1, 5.99], [4.96, 0.8, 5.98], [3.59, 3.09, 6.01], [2.24, 5.45, 6.02], [0.88, 7.76, 6.02], [2.21, 10.08, 5.95], [7.62, 0.8, 5.95], [6.28, 3.1, 5.98], [4.92, 5.42, 5.96], [3.56, 7.78, 5.98], [4.91, 10.08, 5.96], [10.3, 0.76, 5.95], [8.96, 3.12, 5.99], [7.61, 5.42, 5.96], [6.27, 7.78, 5.95], [-5.83, 10.1, 5.97], [12.96, 0.79, 5.97], [11.63, 3.1, 6.02], [10.29, 5.44, 5.99], [-4.48, 7.77, 5.88], [-1.83, 9.36, 8.18], [3.56, 0.05, 8.07], [2.22, 2.33, 8.17], [0.88, 4.68, 8.18], [-0.49, 7.0, 8.2], [0.81, 9.32, 8.21], [6.26, 0.06, 8.16], [4.93, 2.37, 8.28], [3.59, 4.65, 8.17], [2.22, 6.98, 8.27], [3.54, 9.29, 8.15], [8.94, -0.01, 8.13], [7.65, 2.4, 8.2], [6.3, 4.65, 8.16], [4.92, 6.96, 8.1], [6.29, 9.26, 8.23], [4.93, 11.58, 8.16], [10.31, 2.28, 8.15], [9.01, 4.71, 8.24], [7.65, 7.0, 8.08], [-4.49, 9.3, 8.12], [0.86, 0.03, 8.11], [-0.45, 2.34, 8.28], [-1.78, 4.72, 8.2], [-3.16, 7.08, 8.07], [-0.57, 8.53, 10.45], [-1.86, 11.07, 10.29], [3.56, 1.74, 10.53], [2.24, 3.88, 10.3], [0.79, 6.2, 10.44], [2.06, 8.6, 10.38], [0.82, 10.88, 10.35], [6.4, 1.69, 10.38], [4.99, 3.98, 10.51], [3.43, 6.12, 10.51], [4.77, 8.42, 10.3], [3.53, 10.81, 10.3], [8.98, 1.52, 10.3], [7.77, 4.11, 10.55], [6.34, 6.26, 10.16], [6.25, 10.76, 10.38], [11.61, 1.38, 10.36], [10.47, 3.67, 10.31], [-3.21, 8.68, 10.45], [-4.55, 10.87, 10.16], [0.92, 1.47, 10.54], [-0.3, 3.82, 10.5], [-2.79, 6.14, 10.45], [7.65, 8.49, 10.51]]}, "run_times": ["search for forms and paths on the learned potential PET-MAD, 31 runs (107 to 294 atoms): 3 to 7,069 s each on 8 vCPUs (AMD EPYC, AMD EPYC 9755, Intel Xeon).", "search for forms and paths on the learned potential PET-MAD, 3 runs (292 to 294 atoms): 56 to 17,404 s each on 16 vCPUs (AMD EPYC 9755, Intel Xeon).", "force constants on the learned potential PET-MAD, from which DFT's optimiser starts, 23 runs (292 to 294 atoms): 107 to 808 s each on 8 vCPUs (AMD EPYC, AMD EPYC 9755, Intel Xeon).", "r²SCAN relaxations of forms, paths and saddles in the DFT code, 31 runs (292 to 294 atoms): 14 to 230 s each on one H100.", "r²SCAN single point, with a search for lower electronic states, in the DFT code, 21 runs (107 to 294 atoms): 38 to 131 s each on one H100.", "PBEsol stresses of the perfect crystal, for its lattice, in the DFT code (1 atoms): 6 s on 16 vCPUs (AMD EPYC).", "PBEsol single point, with a search for lower electronic states, in the DFT code, 8 runs (107 to 294 atoms): 22 to 63 s each on one H100.", "RPBE stresses of the perfect crystal, for its lattice, in the DFT code (1 atoms): 5 s on 16 vCPUs (AMD EPYC).", "RPBE single point, with a search for lower electronic states, in the DFT code, 8 runs (107 to 294 atoms): 26 to 73 s each on one H100.", "r²SCAN single point, with a search for lower electronic states, in the DFT code (293 atoms): 112 s on one H200.", "PBEsol single point, with a search for lower electronic states, in the DFT code, 2 runs (108 to 293 atoms): 21 to 47 s each on one H200.", "RPBE single point, with a search for lower electronic states, in the DFT code, 2 runs (108 to 293 atoms): 22 to 56 s each on one H200.", "r²SCAN relaxations of forms, paths and saddles in the DFT code, 7 runs (107 to 108 atoms): 339 to 1,257 s each on 8 vCPUs (AMD EPYC, AMD EPYC 9755, Intel Xeon)."]}